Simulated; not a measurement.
{"formula": "KAg3Cd(CN)6", "space_group": "P312", "property": "spin–orbit splittings at the band edges", "method": {"name": "r²SCAN with spin–orbit coupling", "program": "dft", "known_error": "In our tests on 11 semiconductors with no atom heavier than tellurium, r²SCAN's split-off energies were typically 5% under the measured ones (in Carrier and Wei, arXiv:cond-mat/0403409), while its gaps are usually too narrow, and its spin splittings have had only one test against measurement (Sakano et al., arXiv:1205.3005)."}, "notes": ["The bands, and so the gap, were made self-consistent with spin–orbit coupling, with no atom moved.", "The remaining notes are on the crystal's structure and ground state.", "The gap in r²SCAN is typically 20 to 30% too narrow, by our tests."], "structure": {"cell": {"a": 6.793, "c": 8.455}, "sites": [["K", "1a", 0, 0, 0], ["Ag", "3k", 0.8264, 0.1736, 0.5], ["Cd", "1c", "1/3", "2/3", 0], ["C", "6l", 0.3383, 0.0227, 0.2892], ["N", "6l", 0.0649, 0.3928, 0.1692]], "relaxed_in": "r²SCAN", "starting_structure": "a calculated one from the Materials Cloud three-dimensional crystals database, as copied in the data set Massive Atomic Diversity"}, "values": {"r²SCAN_gap_without_the_coupling_eV": 2.72, "r²SCAN_gap_with_the_coupling_eV": 2.68, "valence_top_at": "Γ", "conduction_bottom_at": "Γ", "valence_spin_splitting_meV": 0, "valence_spin_splitting_coefficient_α_eV_Å": "under 0.05", "conduction_spin_splitting_meV": 0, "conduction_spin_splitting_coefficient_α_eV_Å": "under 0.05"}, "ground_state": {"method": "r²SCAN", "program": "dft", "energy_above_hull_meV_per_atom": 311, "magnetic_order": "none"}, "notes_on_the_results": {"notes": ["Without the coupling, neither edge is a threefold level that lies clear of the other bands, so no split-off energy is given.", "Spins at the valence edge: the band's two branches lie within 1 meV of each other. Near Γ they have no splitting that is linear in k, or one with a coefficient under 0.05 eV Å. The fit gives about 0.049, which is too small to be resolved here.", "Spins at the conduction edge: the band's two branches lie within 1 meV of each other. Near Γ they have no splitting that is linear in k, or one with a coefficient under 0.05 eV Å. The fit gives about 0.006, which is too small to be resolved here."]}, "run_times": {"this_property": ["r²SCAN+SOC single point with band energies (17 atoms, 48 k-points, with a search for the band edges over many further k-points): 29 s on 16 vCPUs (AMD EPYC)."]}}